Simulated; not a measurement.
{"material": "Al₀.₂₅Ga₀.₇₅N/GaN on Mg₀.₁₂₅Zn₀.₈₇₅O(0001)", "family": "junctions of wurtzite nitrides and oxides", "design": {"substrate": "Mg0.125Zn0.875O", "face": "0001", "first": "Al0.25Ga0.75N", "second": "GaN"}, "junction": "Al₀.₂₅Ga₀.₇₅N/GaN on Mg₀.₁₂₅Zn₀.₈₇₅O(0001)", "substrate": "Mg0.125Zn0.875O", "face": "0001", "method": "VASP. Each layer is strained to the substrate's lattice and relaxed in r²SCAN+rVV10. Its band edges are HSE06's, plus the shift that spin–orbit coupling gives the valence edge in r²SCAN. A superlattice of the two, relaxed in r²SCAN, lines them up. An alloy's conduction edge is the centre of its lowest unfolded valley.", "check_against_measurements": {"summary": "Against ten measured wurtzite junctions, all with GaN or ZnO as one side, changes in the barrier for holes were worse than predicting none. That comes from ScAlN on GaN, which missed a second-hand value (Jin et al., 2020, as quoted by Lonergan et al., 2026) by 0.79 eV. Our DFT code gives the same barrier within 0.01, and the cause is unchecked. Scandium was left out of these rules after that was seen. The other nine missed by 0.07 on average, where their measured barriers average only 0.11 and none is over 0.25, so they miss the bar too. Of four barriers for electrons, two came out at about half the measured value, and one at over twice it. Larger barriers are unchecked, and the gaps weren't scored.", "properties": {"barrier for electrons": {"bar": "missed, with only four measured junctions against the six needed, which were 0.18 eV off on barriers that average 0.33", "least_change_taken_as_resolved": "0.35 eV"}, "barrier for holes": {"bar": "missed, with an error in a change of 0.25 eV, or 0.09 without one junction with scandium, where predicting no change has 0.17 and the bar is half of that", "least_change_taken_as_resolved": "0.35 eV"}}, "failed": {"barrier for holes, counting one junction with scandium, which was then left out of the family": "an error in a change of 0.25 eV, against a bar of 0.09 and 0.17 for predicting no change"}}, "limits": "The atoms are at rest and the interfaces abrupt. Each layer is taken as coherent and uniform, whether or not it could be grown so. This method's gaps are mostly too small, by up to about 0.3 eV in cubic III–V compounds, 0.5 in cubic II–VI ones and 0.9 in ZnO, so it can close a narrow gap that is really open. On this polar face the layers' polarisation gives them fields. The barriers are the steps at the interfaces, without those. An alloy's small cell can split its top valence bands without any strain, which lifts its valence edge. The small cell also mixes the valleys, so the conduction edge can lie 0.3 eV above the cell's lowest level, and is then uncertain by about 0.1. The line-up is the mean over two cuts of the alloy's cell, of which the first is shown.", "definition": "A barrier is the step in energy that a carrier meets in passing from the first layer into the second, as the mean of the superlattice's two interfaces. For electrons it is the second layer's conduction edge less the first's, and for holes the first layer's valence edge less the second's.", "barriers_eV": {"HSE06": {"electrons": -0.273, "holes": -0.137}, "HSE06 with spin–orbit coupling": {"electrons": -0.273, "holes": -0.138}}, "alignment_as_calculated": "of type I, with both carriers in the second layer, though its smaller barrier is near enough to zero for the method's error to change the type", "fields_along_0001_in_the_superlattices_layers_MV_per_cm": [1.0, -1.1], "first_layer": {"material": "Al0.25Ga0.75N", "cell": "one special quasirandom structure of 32 atoms", "unstrained_a_by_Vegards_law_A": 3.162, "mean_strain_in_plane_percent": 2.12, "strain_along_growth_axis_percent": -0.93, "mean_tensile_stress_in_plane_GPa": 9.2, "mean_bond_lengths_A": {"Al–N": 1.916, "Ga–N": 1.967}, "band_gap_eV": {"HSE06": 3.439, "HSE06 with spin–orbit coupling": 3.44}, "HSE06_valleys_above_conduction_edge_eV": {"Γ": [0.0], "U": [2.04, 2.03, 2.02], "M": [2.61, 2.59, 2.59], "K": [2.96]}, "r2SCAN_splitting_of_top_two_valence_bands_by_strain_and_the_cells_low_symmetry_eV": 0.166, "structure_before_relaxing": {"cell_A": [[6.458, 0.0, 0.0], [-3.229, 5.593, 0.0], [0.0, 0.0, 10.128]], "symbols": ["Al", "N", "Ga", "N", "Ga", "N", "Ga", "N", "Ga", "N", "Al", "N", "Ga", "N", "Ga", "N", "Ga", "N", "Ga", "N", "Al", "N", "Ga", "N", "Ga", "N", "Ga", "N", "Al", "N", "Ga", "N"], "positions_A": [[0.0, 1.864, 1.266], [0.0, 1.864, 3.165], [1.614, 0.932, 3.798], [1.614, 0.932, 0.633], [0.0, 1.864, 6.33], [0.0, 1.864, 8.229], [1.614, 0.932, 8.862], [1.614, 0.932, 5.697], [-1.614, 4.661, 1.266], [-1.614, 4.661, 3.165], [0.0, 3.729, 3.798], [0.0, 3.729, 0.633], [-1.614, 4.661, 6.33], [-1.614, 4.661, 8.229], [0.0, 3.729, 8.862], [0.0, 3.729, 5.697], [3.229, 1.864, 1.266], [3.229, 1.864, 3.165], [4.844, 0.932, 3.798], [4.844, 0.932, 0.633], [3.229, 1.864, 6.33], [3.229, 1.864, 8.229], [4.844, 0.932, 8.862], [4.844, 0.932, 5.697], [1.614, 4.661, 1.266], [1.614, 4.661, 3.165], [3.229, 3.729, 3.798], [3.229, 3.729, 0.633], [1.614, 4.661, 6.33], [1.614, 4.661, 8.229], [3.229, 3.729, 8.862], [3.229, 3.729, 5.697]]}, "structure_after_relaxing": {"cell_A": [[6.458, 0.0, 0.0], [-3.229, 5.593, 0.0], [0.0, 0.0, 10.161]], "symbols": ["Al", "N", "Ga", "N", "Ga", "N", "Ga", "N", "Ga", "N", "Al", "N", "Ga", "N", "Ga", "N", "Ga", "N", "Ga", "N", "Al", "N", "Ga", "N", "Ga", "N", "Ga", "N", "Al", "N", "Ga", "N"], "positions_A": [[-0.002, 1.866, 1.261], [-0.004, 1.905, 3.17], [1.61, 0.936, 3.791], [1.578, 0.952, 0.677], [0.0, 1.87, 6.321], [-0.0, 1.866, 8.269], [1.616, 0.936, 8.873], [1.649, 0.955, 5.746], [-1.613, 4.658, 1.259], [-1.582, 4.639, 3.223], [0.002, 3.724, 3.792], [0.002, 3.687, 0.672], [-1.606, 4.659, 6.32], [-1.609, 4.661, 8.275], [0.006, 3.729, 8.875], [0.037, 3.747, 5.692], [3.231, 1.864, 1.25], [3.231, 1.866, 3.197], [4.846, 0.933, 3.801], [4.88, 0.95, 0.668], [3.231, 1.864, 6.329], [3.229, 1.86, 8.229], [4.842, 0.928, 8.863], [4.809, 0.913, 5.765], [1.613, 4.66, 1.261], [1.581, 4.642, 3.218], [3.226, 3.728, 3.811], [3.226, 3.73, 0.646], [1.61, 4.659, 6.316], [1.609, 4.661, 8.219], [3.222, 3.727, 8.85], [3.194, 3.707, 5.774]]}}, "second_layer": {"material": "GaN", "cell": "four atoms", "unstrained_a_by_Vegards_law_A": 3.182, "mean_strain_in_plane_percent": 1.48, "strain_along_growth_axis_percent": -0.69, "mean_tensile_stress_in_plane_GPa": 6.4, "mean_bond_lengths_A": {"Ga–N": 1.962}, "band_gap_eV": {"HSE06": 3.029, "HSE06 with spin–orbit coupling": 3.029}, "HSE06_valleys_above_conduction_edge_eV": {"Γ": [-0.0], "U": [2.31, 2.31, 2.31], "M": [3.06, 3.06, 3.06], "K": [3.41]}, "r2SCAN_splitting_of_top_two_valence_bands_eV": 0.082, "structure_before_relaxing": {"cell_A": [[3.229, 0.0, 0.0], [-1.614, 2.796, 0.0], [0.0, 0.0, 5.136]], "symbols": ["Ga", "N", "Ga", "N"], "positions_A": [[0.0, 1.864, 1.284], [0.0, 1.864, 3.21], [1.614, 0.932, 3.852], [1.614, 0.932, 0.642]]}, "structure_after_relaxing": {"cell_A": [[3.229, 0.0, 0.0], [-1.614, 2.796, 0.0], [0.0, 0.0, 5.145]], "symbols": ["Ga", "N", "Ga", "N"], "positions_A": [[0.0, 1.864, 1.273], [0.0, 1.864, 3.229], [1.614, 0.932, 3.846], [1.614, 0.932, 0.657]]}}, "superlattice_before_relaxing": {"cell_A": [[6.458, 0.0, 0.0], [-3.229, 5.593, 0.0], [0.0, 0.0, 30.678]], "symbols": ["Al", "N", "Ga", "N", "Ga", "N", "Ga", "N", "Ga", "N", "Al", "N", "Ga", "N", "Ga", "N", "Ga", "N", "Ga", "N", "Al", "N", "Ga", "N", "Ga", "N", "Ga", "N", "Al", "N", "Ga", "N", "Al", "N", "Ga", "N", "Ga", "N", "Al", "N", "Ga", "N", "Ga", "N", "Ga", "N", "Ga", "N", "Ga", "N", "Ga", "N", "Ga", "N", "Ga", "N", "Ga", "N", "Ga", "N", "Ga", "N", "Ga", "N", "Ga", "N", "Ga", "N", "Ga", "N", "Ga", "N", "Ga", "N", "Ga", "N", "Ga", "N", "Ga", "N", "Ga", "N", "Ga", "N", "Ga", "N", "Ga", "N", "Ga", "N", "Ga", "N", "Ga", "N", "Ga", "N"], "positions_A": [[-0.002, 1.866, 1.261], [-0.004, 1.905, 3.17], [1.61, 0.936, 3.791], [1.578, 0.952, 0.677], [0.0, 1.87, 6.321], [-0.0, 1.866, 8.269], [1.616, 0.936, 8.873], [1.649, 0.955, 5.746], [-1.613, 4.658, 1.259], [-1.582, 4.639, 3.223], [0.002, 3.724, 3.792], [0.002, 3.687, 0.672], [-1.606, 4.659, 6.32], [-1.609, 4.661, 8.275], [0.006, 3.729, 8.875], [0.037, 3.747, 5.692], [3.231, 1.864, 1.25], [3.231, 1.866, 3.197], [4.846, 0.933, 3.801], [4.88, 0.95, 0.668], [3.231, 1.864, 6.329], [3.229, 1.86, 8.229], [4.842, 0.928, 8.863], [4.809, 0.913, 5.765], [1.613, 4.66, 1.261], [1.581, 4.642, 3.218], [3.226, 3.728, 3.811], [3.226, 3.73, 0.646], [1.61, 4.659, 6.316], [1.609, 4.661, 8.219], [3.222, 3.727, 8.85], [3.194, 3.707, 5.774], [-0.002, 1.866, 11.422], [-0.004, 1.905, 13.33], [1.61, 0.936, 13.952], [1.578, 0.952, 10.838], [-1.613, 4.658, 11.42], [-1.582, 4.639, 13.384], [0.002, 3.724, 13.953], [0.002, 3.687, 10.833], [3.231, 1.864, 11.411], [3.231, 1.866, 13.358], [4.846, 0.933, 13.962], [4.88, 0.95, 10.829], [1.613, 4.66, 11.422], [1.581, 4.642, 13.379], [3.226, 3.728, 13.972], [3.226, 3.73, 10.807], [-0.0, 1.864, 16.514], [0.0, 1.864, 18.471], [1.614, 0.932, 19.087], [1.614, 0.932, 15.898], [-0.0, 1.864, 21.66], [0.0, 1.864, 23.616], [1.614, 0.932, 24.232], [1.614, 0.932, 21.043], [-0.0, 1.864, 26.805], [0.0, 1.864, 28.762], [1.614, 0.932, 29.378], [1.614, 0.932, 26.189], [-1.614, 4.661, 16.514], [-1.614, 4.661, 18.471], [-0.0, 3.729, 19.087], [-0.0, 3.729, 15.898], [-1.614, 4.661, 21.66], [-1.614, 4.661, 23.616], [-0.0, 3.729, 24.232], [-0.0, 3.729, 21.043], [-1.614, 4.661, 26.805], [-1.614, 4.661, 28.762], [-0.0, 3.729, 29.378], [-0.0, 3.729, 26.189], [3.229, 1.864, 16.514], [3.229, 1.864, 18.471], [4.844, 0.932, 19.087], [4.844, 0.932, 15.898], [3.229, 1.864, 21.66], [3.229, 1.864, 23.616], [4.844, 0.932, 24.232], [4.844, 0.932, 21.043], [3.229, 1.864, 26.805], [3.229, 1.864, 28.762], [4.844, 0.932, 29.378], [4.844, 0.932, 26.189], [1.614, 4.661, 16.514], [1.615, 4.661, 18.471], [3.229, 3.729, 19.087], [3.229, 3.729, 15.898], [1.614, 4.661, 21.66], [1.615, 4.661, 23.616], [3.229, 3.729, 24.232], [3.229, 3.729, 21.043], [1.614, 4.661, 26.805], [1.615, 4.661, 28.762], [3.229, 3.729, 29.378], [3.229, 3.729, 26.189]]}, "superlattice_after_relaxing": {"cell_A": [[6.458, 0.0, 0.0], [-3.229, 5.593, 0.0], [0.0, 0.0, 30.678]], "symbols": ["Al", "N", "Ga", "N", "Ga", "N", "Ga", "N", "Ga", "N", "Al", "N", "Ga", "N", "Ga", "N", "Ga", "N", "Ga", "N", "Al", "N", "Ga", "N", "Ga", "N", "Ga", "N", "Al", "N", "Ga", "N", "Al", "N", "Ga", "N", "Ga", "N", "Al", "N", "Ga", "N", "Ga", "N", "Ga", "N", "Ga", "N", "Ga", "N", "Ga", "N", "Ga", "N", "Ga", "N", "Ga", "N", "Ga", "N", "Ga", "N", "Ga", "N", "Ga", "N", "Ga", "N", "Ga", "N", "Ga", "N", "Ga", "N", "Ga", "N", "Ga", "N", "Ga", "N", "Ga", "N", "Ga", "N", "Ga", "N", "Ga", "N", "Ga", "N", "Ga", "N", "Ga", "N", "Ga", "N"], "positions_A": [[-0.001, 1.867, 1.262], [-0.003, 1.906, 3.167], [1.611, 0.937, 3.79], [1.575, 0.951, 0.671], [0.0, 1.87, 6.321], [-0.001, 1.866, 8.268], [1.616, 0.936, 8.874], [1.649, 0.955, 5.744], [-1.612, 4.658, 1.262], [-1.581, 4.639, 3.223], [0.002, 3.724, 3.792], [-0.001, 3.686, 0.662], [-1.606, 4.659, 6.32], [-1.61, 4.661, 8.273], [0.006, 3.729, 8.874], [0.037, 3.747, 5.69], [3.23, 1.864, 1.247], [3.231, 1.866, 3.194], [4.846, 0.933, 3.801], [4.883, 0.952, 0.667], [3.231, 1.863, 6.329], [3.229, 1.86, 8.227], [4.842, 0.928, 8.865], [4.809, 0.913, 5.763], [1.611, 4.66, 1.258], [1.58, 4.641, 3.214], [3.225, 3.728, 3.812], [3.229, 3.732, 0.647], [1.609, 4.659, 6.317], [1.609, 4.661, 8.217], [3.222, 3.727, 8.851], [3.193, 3.707, 5.773], [-0.0, 1.867, 11.419], [-0.001, 1.907, 13.323], [1.607, 0.935, 13.954], [1.578, 0.952, 10.835], [-1.612, 4.659, 11.42], [-1.579, 4.64, 13.379], [-0.0, 3.722, 13.954], [0.002, 3.688, 10.829], [3.23, 1.864, 11.414], [3.229, 1.865, 13.361], [4.85, 0.936, 13.956], [4.88, 0.949, 10.829], [1.611, 4.66, 11.426], [1.579, 4.641, 13.383], [3.229, 3.73, 13.967], [3.226, 3.73, 10.807], [0.0, 1.871, 16.517], [0.0, 1.868, 18.476], [1.614, 0.932, 19.088], [1.612, 0.934, 15.91], [-0.0, 1.864, 21.661], [-0.0, 1.864, 23.619], [1.615, 0.932, 24.23], [1.614, 0.932, 21.047], [0.0, 1.864, 26.798], [0.0, 1.864, 28.755], [1.609, 0.933, 29.383], [1.616, 0.932, 26.189], [-1.607, 4.658, 16.511], [-1.611, 4.66, 18.472], [-0.0, 3.729, 19.094], [-0.0, 3.725, 15.855], [-1.616, 4.661, 21.661], [-1.615, 4.66, 23.619], [-0.0, 3.729, 24.23], [-0.0, 3.729, 21.051], [-1.613, 4.662, 26.804], [-1.612, 4.662, 28.765], [-0.0, 3.724, 29.379], [-0.0, 3.729, 26.188], [3.229, 1.863, 16.521], [3.229, 1.864, 18.478], [4.844, 0.932, 19.087], [4.846, 0.934, 15.912], [3.229, 1.865, 21.659], [3.229, 1.865, 23.617], [4.843, 0.932, 24.23], [4.844, 0.932, 21.047], [3.229, 1.863, 26.808], [3.229, 1.861, 28.77], [4.849, 0.933, 29.381], [4.842, 0.932, 26.189], [1.607, 4.658, 16.511], [1.611, 4.66, 18.472], [3.229, 3.73, 19.084], [3.229, 3.729, 15.919], [1.615, 4.661, 21.661], [1.615, 4.661, 23.619], [3.229, 3.728, 24.233], [3.229, 3.729, 21.044], [1.613, 4.661, 26.804], [1.612, 4.662, 28.765], [3.229, 3.73, 29.372], [3.229, 3.728, 26.193]]}, "run_times": ["r²SCAN+rVV10 relaxation of a strained layer in VASP, 2 runs (4 to 32 atoms): 91 to 1,165 s each on 16 vCPUs (AMD EPYC, Intel Xeon).", "r²SCAN and HSE06 levels of a strained layer in VASP, 2 runs (4 to 32 atoms): 470 to 2,526 s each on 16 vCPUs (AMD EPYC).", "r²SCAN levels of a strained layer, without and with spin–orbit coupling, in VASP, 2 runs (4 to 32 atoms): 59 to 806 s each on 16 vCPUs (AMD EPYC).", "r²SCAN relaxation of the superlattice in VASP, 2 runs (96 atoms): 1,306 to 1,570 s each on 60 vCPUs (AMD EPYC)."]}